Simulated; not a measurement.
{"material": "amorphous In₁₂Se₈₈", "nominal_atomic_percent": {"In": 12.0, "Se": 88.0}, "how_its_cells_were_made": "A learned potential (a NEP) cooled 6 melts of about 100 atoms (starting temperature 1200 K) at 0.7 K/ps, under 0.3 GPa, and another, PET-MAD, annealed them. VASP, in r²SCAN+rVV10 without spin, then relaxed each glass's atoms and volume at 0 K. The melts were cooled under a load, which was chosen to bring six trial glasses near their measured densities. So fast a quench leaves more disorder than a real glass has, and the composition may really crystallise or unmix.", "cell": "Number 4 of 6. One cell's values scatter about the glass's.", "atoms_in_the_cell": {"In": 12, "Se": 88}, "structure": {"method": "A learned potential's quench, last relaxed in r²SCAN+rVV10 by our DFT code.", "cubic_cell_side_angstrom": 14.484, "positions_angstrom": {"In": [[11.07, 6.34, 9.09], [11.47, 6.04, 0.67], [5.45, 13.22, 9.09], [4.33, 1.18, 0.42], [13.85, 11.68, 9.42], [11.78, 13.18, 6.33], [3.48, 0.17, 6.16], [12.45, 9.85, 3.47], [10.73, 9.89, 6.87], [10.45, 12.51, 9.53], [2.56, 2.38, 9.02], [10.4, 6.58, 5.33]], "Se": [[3.73, 13.44, 3.92], [6.44, 7.31, 6.15], [7.02, 14.36, 10.84], [9.73, 12.84, 13.63], [1.57, 8.64, 8.63], [9.91, 4.06, 9.33], [1.98, 11.76, 12.24], [6.68, 9.56, 5.49], [9.37, 7.83, 7.8], [8.97, 0.46, 9.59], [12.55, 6.92, 6.94], [6.93, 3.31, 12.62], [10.64, 3.32, 7.21], [2.71, 2.65, 11.57], [7.84, 0.54, 1.56], [6.48, 11.3, 12.55], [2.2, 9.78, 1.44], [13.66, 4.81, 14.2], [1.39, 1.91, 2.57], [9.77, 10.62, 12.82], [9.08, 4.35, 5.77], [7.03, 1.59, 6.96], [6.84, 7.52, 12.26], [10.06, 9.0, 4.33], [6.49, 6.85, 10.0], [12.66, 13.92, 8.76], [2.54, 6.26, 1.08], [13.63, 3.85, 11.33], [6.2, 2.49, 5.02], [12.93, 2.67, 0.38], [0.19, 2.4, 7.96], [1.56, 10.49, 3.64], [13.83, 8.68, 14.25], [5.44, 10.63, 8.85], [11.71, 5.2, 3.18], [9.39, 12.16, 7.11], [11.31, 13.81, 12.11], [5.19, 3.55, 14.16], [6.74, 5.23, 3.21], [8.64, 11.34, 1.74], [3.62, 2.71, 2.45], [14.02, 11.86, 12.18], [5.09, 6.18, 4.6], [4.15, 3.94, 7.7], [2.94, 8.26, 10.48], [11.23, 0.78, 4.99], [13.12, 11.68, 1.7], [6.21, 13.91, 0.27], [8.66, 12.15, 3.91], [1.5, 7.42, 12.21], [13.3, 9.5, 12.09], [6.71, 10.07, 1.39], [0.52, 2.78, 4.52], [4.69, 12.6, 11.95], [4.89, 10.63, 6.56], [3.82, 8.13, 1.73], [10.37, 1.34, 11.27], [1.53, 12.82, 3.39], [2.98, 14.21, 8.7], [7.94, 8.07, 0.91], [3.04, 5.9, 13.32], [3.87, 2.84, 5.59], [7.45, 14.24, 3.69], [10.59, 2.84, 0.67], [0.52, 2.0, 12.06], [2.2, 12.49, 14.48], [10.14, 3.37, 2.96], [1.68, 11.0, 8.57], [5.85, 3.19, 10.54], [0.58, 0.95, 6.14], [13.03, 10.93, 5.89], [8.49, 10.8, 10.85], [12.25, 6.9, 11.31], [11.74, 10.16, 9.49], [0.91, 7.39, 4.9], [6.53, 6.21, 1.09], [5.28, 9.18, 12.67], [6.2, 13.86, 6.6], [0.37, 5.09, 9.95], [9.64, 5.55, 13.39], [12.74, 0.56, 3.21], [10.02, 7.4, 12.01], [11.67, 8.64, 0.75], [0.01, 5.72, 6.26], [13.83, 7.6, 3.14], [4.77, 5.31, 10.39], [1.95, 0.33, 14.27], [11.73, 13.56, 1.7]]}}, "density": {"method": "The volume that VASP's r²SCAN+rVV10 gave after the learned potential's quench.", "known_error": "It was about 4% under the measured density in 32 chalcogenide glasses and films.", "g_per_cm3": 4.55}, "thermal_conductivity": {"method": "Calculated by the harmonic theory of Allen and Feldman, in r²SCAN+rVV10 without spin, by our plane-wave PAW DFT code. That relaxed the cell's atoms again at its volume, to 0.003 eV/Å, and found its force constants by perturbation theory, at 300 eV and Γ. They were interpolated to 4×4×4 wavevectors. The long-ranged forces of the Born charges are left out in this cell, where the filled and empty levels at that k-point, which may be a defect's, lie within 0.5 eV, and the levels there are smeared by 0.05 eV. A mode's diffusivity sums its couplings to the others by the heat flux, and we gave that sum's delta function a Gaussian's standard deviation of 0.34 meV, which is four spacings of the lower half of the modes. The modes have Bose–Einstein statistics, and the structure is frozen at every temperature. Anharmonicity, the long free paths of sound waves, any electrons' heat and a film's interfaces are left out.", "known_error": "It usually reads low, and it failed its check on changes. For about 35 chalcogenide glasses and films at room temperature, it gave a median of about 0.75 of the measured value, and 0.6 to 1.15 for eight in ten. Most bulk selenides read about 0.7, as did Ge₂Sb₂Te₅, the best-measured film, while one laboratory's films and two Te-rich glasses mostly read high. It followed the changes among bulk Ge–Ga–Se glasses, but among like tellurides it did worse than assuming none. Other temperatures are unchecked, and many such glasses soften or crystallise below 600 K.", "at_300_k_w_per_m_k": 0.128, "along_x_y_and_z_at_300_k_w_per_m_k": [0.105, 0.129, 0.148], "by_temperature_w_per_m_k": {"100 K": 0.119, "150 K": 0.124, "200 K": 0.126, "250 K": 0.127, "300 K": 0.128, "400 K": 0.128, "500 K": 0.128, "600 K": 0.129}}, "run_times": ["r²SCAN+rVV10 relaxation, perturbation theory and Allen–Feldman sums in our DFT code (100 atoms): 1,194 s on 16 vCPUs (AMD EPYC)."]}